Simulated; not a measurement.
{"formula": "Cs3GaU3S8", "space_group": "R-3m", "property": "effective masses", "method": {"name": "r²SCAN+rVV10 without spin–orbit coupling or phonons, as the bare bands' conductivity masses, averaged over each edge's carriers at 300 K", "program": "The DFT code and BoltzTraP2 26.3.1"}, "notes": ["A carrier's mass is the harmonic mean over directions.", "The distance to the next band is the least at one k-point, among the states within 0.1 eV of the edge.", "A density-of-states mass is that of one band with both spins which would hold as many carriers.", "The moments are held in their order, which a real crystal may have lost at 300 K. Another order, even of nearly the same energy, can halve or double a heavy mass.", "Values are capped at 50 mₑ. A heavier mass is only rough, and the interpolation's noise can make it far too light.", "In reality an actinide's 5f bands are much changed by spin–orbit coupling and by correlation, which are left out, so the figures for any edge that is made of them are only a rough guide.", "Coordinates of k are in the reciprocal axes of the conventional cell.", "The remaining notes are on the crystal's structure and ground state.", "A partly filled 5f shell has several states in r²SCAN, and a calculation can end in one that is up to 0.1 eV per atom above the lowest, with another gap and another ranking of the magnetic orders.", "The ground state's moments on uranium are the spins alone, without the orbital moments that spin–orbit coupling brings. The real moments on uranium, and their order, may be quite different, or they may vanish.", "r²SCAN puts the filled 5f levels of uranium too high and the empty ones too low, so the real gap may be much wider than r²SCAN's.", "r²SCAN+rVV10 can choose the wrong magnetic order, or give one to a crystal that really has none."], "caution": "Some of these results are doubtful; see the notes after them.", "values": {"electron_mass_mₑ": 7.1, "electron_masses_by_direction_mₑ": {"in the ab plane": 4.7, "along c": "over 50"}, "electron_density_of_states_mass_mₑ": 12, "effective_density_of_conduction_states_at_300_K_per_cm3": 1.1e+21, "conduction_bottom_at": "near k = (0.29, 0.43, 0.5)", "distance_to_the_next_conduction_band_of_its_spin_eV": 0.0, "distance_to_the_conduction_bottom_of_the_other_spin_eV": 0.86, "hole_mass_mₑ": 1.5, "hole_masses_by_direction_mₑ": {"in the ab plane": 1.0, "along c": 36}, "hole_density_of_states_mass_mₑ": 3.5, "effective_density_of_valence_states_at_300_K_per_cm3": 1.6e+20, "valence_top_at": "near k = (0.35, 0.35, 0)", "distance_to_the_next_valence_band_of_its_spin_eV": 1.67, "distance_to_the_valence_top_of_the_other_spin_eV": 0.14}, "structure": {"cell": {"a": 8.231, "c": 23.752}, "sites": [["Cs", "9d", 0.5, 0, 0.5], ["Ga", "3a", 0, 0, 0], ["U", "9e", 0.5, 0, 0], ["S", "6c", 0, 0, 0.2721], ["S", "18h", 0.1566, 0.8434, 0.6079]], "relaxed_in": "r²SCAN+rVV10", "starting_structure": "a calculated one from the Alexandria database"}, "ground_state": {"method": "r²SCAN+rVV10", "program": "dft", "energy_above_hull_meV_per_atom": 99, "magnetic_order": "ferromagnetic", "kind_of_order_is_decided_in_this_method": false}, "notes_on_the_results": {"notes": ["Electrons, whose edge lies at a point near k = (0.29, 0.43, 0.5): 4.74 mₑ in the ab plane and 870 along c, with a harmonic mean of 7.09. Their density-of-states mass, that of one band with both spins which would hold as many carriers as all their valleys do, is 12.2 mₑ. At the edge's own wavevector, the next band of its spin lies 0.08 eV higher. Among the states within 0.1 eV of the edge, that vertical distance falls to zero. The other spin's edge lies about 0.86 eV higher.", "HSE06 puts the conduction bottom at zone-boundary point k = (0.5, 0, 0.5), so the electrons' masses may differ from these.", "The gap of these bands, 0.45 eV, is well under HSE06's, 1.28, so their edges may be other states than the real ones, or have other shapes.", "The remaining notes are on the crystal's structure and ground state.", "The magnetic order is undecided, since the lowest states are too close to rank with confidence."], "on_the_method": {"known_error": "We have no test on magnets or on bands as narrow as its electrons', whose masses depend strongly on the functional, and whose real carriers often hop as small polarons."}}, "run_times": {"this_property": ["r²SCAN+rVV10 single point with band energies, 6 runs (15 atoms, 98 k-points, spin-polarised): from 18 s (bands at 2 k-points) to 2.2 min (bands at 125 k-points) on 16 vCPUs (Intel Xeon), summing to 8.6 min.", "BoltzTraP2, band interpolation and Boltzmann transport (15 atoms, 11 bands, 364 irreducible k-points): 5 s on 4 vCPUs (Intel Xeon).", "Together these used 2.3 vCPU-hours."]}}